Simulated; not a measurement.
{"formula": "Bi2OS2", "space_group": "Cmc2_1", "property": "relaxed structure and formation energy", "method": {"name": "r²SCAN", "program": "dft", "known_error": "On compounds other than oxides and halides in our tests, it missed measured formation enthalpies by 0.06 eV per atom and volumes by 1.6% on average. Its competing phases and elements may have used any of our builds. Put on one zero, their energies agreed within 0.13 meV per atom in nine of ten, but about one magnetic run in fifty ended in another state."}, "notes": ["A learned potential took the relaxation's first steps, and DFT finished it. No distortion of lower symmetry was looked for, except any that an order of spins or orbitals brings, so the crystal may be unstable against one.", "The values with spin–orbit coupling rest on a further run, with no atom moved. All the others leave it out. In our tests on four compounds of Pb, formation energies lay 0.12 eV per atom below measured enthalpies on average without the coupling, and 0.03 below with it.", "The hull is built from a list of measured and predicted phases of these elements, in the same method. Most of those were relaxed by a learned potential and then loosely by DFT, which in a few left the potential's cell as it was.", "Without spin–orbit coupling, which lowers free atoms of Tl, Pb, Bi and Po, the cohesive energy is too high.", "A label such as Bi1 counts that element's sites, in the structure's order.", "The formation energy is relative to rhombohedral Bi, O₂ molecules and orthorhombic S₈.", "Without spin–orbit coupling, the gap in r²SCAN of a compound of Pb, Bi or Po can be far wider than the real one, as it is in PbTe and Bi₂Te₃.", "With spin–orbit coupling a gap in r²SCAN is usually too narrow, so it needn't be nearer the real one than the gap without."], "values": {"formation_energy_eV_per_atom": -0.71, "energy_above_hull_meV_per_atom": 33, "cohesive_energy_eV_per_atom": 3.37, "band_gap_eV": 1.72, "gap_is_direct": false, "least_direct_gap_eV": 1.85, "density_g_per_cm3": 7.28, "volume_Å3_per_atom": 22.71, "magnetic_order": "none", "formation_energy_with_spin_orbit_eV_per_atom": -0.557, "band_gap_with_spin_orbit_eV": 1.0, "least_direct_gap_with_spin_orbit_eV": 1.28, "dimensions_of_bonding": 3, "is_polar": true, "nearest_neighbours_Å": {"Bi–O": 2.2, "Bi–S": 2.71}, "neighbours": {"Bi1": "2 O at 2.20 and 2.95 Å and 6 S (2 at 2.71, 2 at 2.95 and 2 at 3.40 Å)", "Bi2": "2 O at 2.32 Å (116° apart) and 4 S (1 at 2.76, 1 at 2.80 and 2 at 2.98 Å)", "O": "4 Bi (1 at 2.20, 2 at 2.32 and 1 at 2.95 Å)", "S1": "5 Bi (1 at 2.76, 2 at 2.95 and 2 at 2.98 Å)", "S2": "5 Bi (2 at 2.71, 1 at 2.80 and 2 at 3.40 Å)"}, "shortest_distances_of_other_pairs_Å": {"Bi–Bi": 3.77}, "lowest_mixture_of_other_formulas": [{"formula": "Bi2S3", "space_group": "Pnma", "share_of_atoms": 0.5, "formation_energy_eV_per_atom": -0.427, "structure_is_from": "the Materials Project"}, {"formula": "Bi2O2S", "space_group": "Pnnm", "share_of_atoms": 0.5, "formation_energy_eV_per_atom": -1.044, "structure_is_from": "the Materials Project"}], "energy_above_that_mixture_meV_per_atom": 25}, "measured": ["Measured on Bi2OS2 (tetragonal layered, CeOBiS2 type, P4/nmm): band gap 0.99 eV (powder, diffuse reflectance).", "Measured on Bi2S2O (P4/nmm): optical gap 0.99 eV (from a Tauc plot that assumes a direct transition, at an unstated temperature, by diffuse reflectance, on a powder)."], "structure": {"cell": {"a": 3.924, "b": 15.401, "c": 7.515}, "sites": [["Bi", "4a", 0, 0.0577, 0], ["Bi", "4a", 0, 0.3298, 0.1389], ["O", "4a", 0, 0.1005, 0.7203], ["S", "4a", 0, 0.2989, 0.5002], ["S", "4a", 0, 0.4545, 0.8685]], "relaxed_in": "r²SCAN", "before_relaxation": {"source": "a calculated one from the Alexandria database", "space_group": "Cmc2_1", "cell": {"a": 3.938, "b": 15.384, "c": 7.565}, "sites": [["Bi", "4a", 0, 0.0542, 0], ["Bi", "4a", 0, 0.3283, 0.1377], ["O", "4a", 0, 0.0978, 0.7141], ["S", "4a", 0, 0.3003, 0.4996], ["S", "4a", 0, 0.4515, 0.8632]]}}, "notes_on_the_results": {"notes": ["Through its 2 O and 6 S, Bi1 shares faces with 4 Bi, edges with 5 Bi, and corners with 8 Bi. Through its 2 O and 4 S, Bi2 shares edges with 7 Bi, and corners with 8 Bi (Bi–S–Bi 117 to 159°).", "The crystal lies 33 meV per atom above another structure of this formula, one from the Materials Project in space group P4/nmm. That structure has a formation energy of −0.743 eV per atom and 22.1 Å³ per atom, and is listed with 10 atoms in its primitive cell. On its own mesh of k-points, that structure's gap is 1.4 eV in r²SCAN. The Materials Project or the COD lists a sample in that space group.", "No moments survive from a start with parallel spins.", "The band gap is indirect, from a point near k = (0.38, 1, 0) to a point near k = (0, 0.67, 0). The least direct gap lies at a point near k = (0.37, 1, 0). Here k is in the reciprocal axes of the conventional cell."]}, "run_times": {"relaxation_and_ground_state": ["The learned potential PET-MAD, first guess at the structure, which DFT may not use (10 atoms): 13 s on 4 vCPUs (Intel Xeon).", "r²SCAN single point, 3 runs (10 atoms): from 7 s (24 k-points) to 13 s (48 k-points, spin-polarised) on 4 vCPUs (AMD EPYC), summing to 31 s.", "r²SCAN relaxation (10 atoms, 48 k-points, 8 steps): 19 s on 4 vCPUs (AMD EPYC).", "r²SCAN single point with band energies, 3 runs (10 atoms, 48 k-points): from 7 s (bands at 18 k-points) to 28 s (bands at 87 k-points) on 4 vCPUs (AMD EPYC), summing to 51 s.", "r²SCAN+SOC single point with band energies, 2 runs (10 atoms, 24 k-points): 10 s (with a search for the band edges over many further k-points) and 11 s (bands at 12 k-points) on 16 vCPUs (AMD EPYC).", "Together these used 13 vCPU-minutes."]}}